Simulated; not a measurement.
{"formula": "BaLu2Si3O10", "space_group": "P2_1/m", "property": "Bader charges", "method": {"name": "r²SCAN, with Bader's analysis of the density", "program": "our DFT code", "known_error": "In our tests on over 100 crystals, our DFT code's and VASP's mean charges of an element differed by 0.01 e in the median, and by about 0.3 e at most, in perchlorates, where our DFT code's match a calculation with all the electrons."}, "notes": ["Sites are numbered by element in the order of the structure's list, and are given only where an element's atoms differ by 0.05 e or more.", "A Bader charge is not an oxidation state: in a salt it's usually smaller, and in an alloy it also counts how the atoms share the space.", "Our own script averages the atoms' charges, and gives any maximum of the density on a bond between two like atoms of a non-metal or metalloid to those atoms.", "The remaining notes are on the crystal's structure and ground state.", "The gap in r²SCAN is typically 20 to 30% too narrow, by our tests."], "structure": {"cell": {"a": 5.363, "b": 12.13, "c": 6.787, "beta": 106.75}, "sites": [["Ba", "2e", 0.2403, 0.25, 0.4811], ["Lu", "4f", 0.1541, 0.6004, 0.1812], ["Si", "2e", 0.421, 0.25, 0.0127], ["Si", "4f", 0.3043, 0.5588, 0.7122], ["O", "2e", 0.1242, 0.25, 0.8644], ["O", "2e", 0.6366, 0.25, 0.8889], ["O", "4f", 0.1035, 0.5474, 0.8535], ["O", "4f", 0.1579, 0.6192, 0.4984], ["O", "4f", 0.4415, 0.0566, 0.6929], ["O", "4f", 0.4538, 0.1427, 0.1637]], "relaxed_in": "r²SCAN", "starting_structure": "a calculated one from the Materials Project"}, "values": {"mean_charges_e": {"Ba": 1.67, "Lu": 2.27, "Si": 3.32, "O": -1.62}, "charges_of_unlike_sites_e": {"O1": -1.6, "O2": -1.6, "O3": -1.6, "O4": -1.59, "O5": -1.59, "O6": -1.71}, "mean_basin_volumes_Å3": {"Ba": 24.7, "Lu": 12.2, "Si": 2.8, "O": 15.4}}, "ground_state": {"method": "r²SCAN", "program": "our DFT code", "energy_above_hull_meV_per_atom": 0, "magnetic_order": "none"}, "run_times": {"this_property": ["Our DFT code, r²SCAN single point with Bader charges (32 atoms, 105 k-points): 26 s on 16 vCPUs (AMD EPYC)."]}}